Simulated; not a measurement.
{"formula": "Mn(CO3)(SO4)", "space_group": "P2_1/m", "property": "refractive index and optical absorption", "method": {"name": "r²SCAN+U+rVV10 by independent particles, moved to HSE06's gap, without excitons, local fields, phonons or spin–orbit coupling", "program": "dft", "known_error": "We have no test on magnets, and in our tests on 54 other crystals with direct gaps over 1.2 eV, it missed the refractive index measured below the gap by 3% on average."}, "notes": ["The onsets share the error of HSE06's gap. In our tests on 44 magnetic insulators of 3d metals, HSE06 missed the measured gap, mostly an edge of absorption, by 0.7 eV on average, and was usually too wide.", "The remaining notes are on the crystal's structure and ground state.", "In our tests on oxides, the gap in r²SCAN with a U missed measured ones by 0.5 eV on average, and was about as often too wide as too narrow.", "r²SCAN+U+rVV10 can choose the wrong magnetic order, or give one to a crystal that really has none."], "caution": "Some of these results are doubtful; see the notes after them.", "values": {"refractive_index_at_long_wavelengths": 1.92, "electronic_permittivity": 3.68, "refractive_index_at_589_nm": 2.04, "refractive_index_at_589_nm_by_polarisation": {"nearly perpendicular to the bc plane": 1.88, "along b": 1.94, "at 8° from c": 2.28}, "birefringence_at_long_wavelengths": 0.328, "birefringence_at_589_nm": 0.404, "abbe_number": null, "onset_of_direct_absorption_at_1_per_μm_eV": 2.49, "onset_above_band_gap_eV": 0.32, "onset_of_direct_absorption_at_10_per_μm_eV": 3.32, "direct_absorption_at_589_nm_per_μm": 0, "efficiency_of_an_ideal_solar_cell_0.5_μm_thick_by_direct_absorption_percent": 11.7}, "structure": {"cell": {"a": 4.977, "b": 6.097, "c": 7.828, "beta": 96.38}, "sites": [["Mn", "2e", 0.208, 0.25, 0.3081], ["C", "2e", 0.2884, 0.25, 0.0219], ["S", "2e", 0.7355, 0.25, 0.5846], ["O", "2e", 0.0473, 0.25, 0.0807], ["O", "2e", 0.335, 0.25, 0.8749], ["O", "2e", 0.4418, 0.25, 0.5285], ["O", "2e", 0.4726, 0.25, 0.1601], ["O", "2e", 0.8805, 0.25, 0.4322], ["O", "4f", 0.1902, 0.5611, 0.3022]], "relaxed_in": "r²SCAN+U+rVV10 (U = 1.7 eV on Mn)", "starting_structure": "a calculated one from the Alexandria database"}, "ground_state": {"method": "r²SCAN+U+rVV10", "program": "dft", "energy_above_hull_meV_per_atom": 111, "magnetic_order": "antiferromagnetic"}, "notes_on_the_results": {"notes": ["Every transition is moved up by 1.22 eV, which makes the least direct gap 2.20 eV, as in HSE06. The band gap in HSE06 is 2.17 eV, and without phonons nothing is absorbed between the two.", "The transition across r²SCAN+U+rVV10's least direct gap, at Γ, is weak: its Kane energy 2|p|²/m is 0.01 eV, as a mean over polarisations. The first transition at that point whose mean Kane energy is 1 eV or more lies 2.98 eV higher.", "Some polarisation reaches 1 per μm at 2.23 eV, and at 3.32 eV all of them do, a spread of 1.08 eV. The first polarisation lies perpendicular to the bc plane and the last perpendicular to the bc plane, 3° apart. In between, the strongest absorption falls back to 0.65 per μm, at 2.98 eV.", "Up to 9 eV, the mean ε₂, smoothed by 0.1 eV, has 6 peaks, of which the lowest in energy and the most prominent are 0.32 at 2.6 eV, 4.5 at 3.5 eV, 5.2 at 5.5 eV and 2.1 at 6.9 eV.", "The mean index rises by 0.1410 from 656 to 486 nm, for an Abbe number of 7.4, which doesn't count, since the crystal absorbs at or near those wavelengths.", "Sunlight (AM1.5G) offers 11.2 mA/cm² above the band gap of 2.17 eV, of which a film 500 nm thick on a mirror, with no reflection at its front, absorbs 6.8. With only the radiative loss of a perfect absorber with that gap, a film's efficiency would be 11.7%. That is as uncertain as the absorption near the edge.", "The shift exceeds the gap that it corrects, so the strength of the absorption near the edge is uncertain. Where that absorption is strong, the index is uncertain too, even at long wavelengths. In a magnet one shift for all transitions is crude, and those within an ion's own shell, which colour many such crystals, are missing. Local fields would lower the index and the absorption most for light polarised perpendicular to its layers. In our tests on four layered semiconductors, that index less the one within the layers was 0.2 to 0.6 too high, so a large birefringence may be half the real one, and a small one many times too small or of the wrong sign.", "The remaining notes are on the crystal's structure and ground state.", "In rougher runs, whose k-points may differ, another magnetic order lies only 1.4 meV per Mn above the one that is given, and has a gap in r²SCAN+U+rVV10 that is about 0.4 eV wider."]}, "run_times": {"this_property": ["HSE06 single point with band energies (20 atoms, 36 k-points, bands at 6 k-points, spin-polarised): 44 s on 16 vCPUs (AMD EPYC).", "r²SCAN+U+rVV10 single point with independent-particle optics (20 atoms, 180 k-points, 131 bands, k·p interpolation between the k-points, spin-polarised): 94 s on 16 vCPUs (AMD EPYC).", "r²SCAN+U+rVV10 single point with independent-particle optics (20 atoms, 180 k-points, 1 k-point for the optics, 36 empty bands, spin-polarised): 77 s on 16 vCPUs (AMD EPYC).", "Together these used 57 vCPU-minutes."]}}